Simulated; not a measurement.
{"formula": "K2AgGa3F12", "space_group": "R-3m", "property": "effective masses", "method": {"name": "r²SCAN without spin–orbit coupling or phonons, as the bare bands' conductivity masses, averaged over each edge's carriers at 300 K", "program": "The DFT code and BoltzTraP2 26.3.1", "known_error": "We have no test on bands as narrow as its holes', whose masses depend strongly on the functional, and whose real carriers often hop as small polarons, while in our tests the electrons' masses of 12 semiconductors were 8% off HSE06's."}, "notes": ["A carrier's mass is the harmonic mean over directions.", "The distance to the next band is the least at one k-point, among the states within 0.1 eV of the edge.", "A density-of-states mass gives the effective density of states at 300 K, and can lie under the conductivity mass where a band isn't parabolic.", "Spin–orbit coupling splits a degenerate valence top, and can make the holes' density-of-states mass lighter.", "Values are capped at 50 mₑ. A heavier mass is only rough, and the interpolation's noise can make it far too light.", "The remaining notes are on the crystal's structure and ground state.", "r²SCAN puts Cu's and Ag's filled d levels too high, so such a compound's gap is typically 1 to 2 eV too narrow, and can close."], "values": {"electron_mass_mₑ": 0.58, "electron_masses_by_direction_mₑ": {"in the ab plane": 0.57, "along c": 0.58}, "electron_density_of_states_mass_mₑ": 0.57, "effective_density_of_conduction_states_at_300_K_per_cm3": 1.1e+19, "conduction_bottom_at": "Γ", "distance_to_the_next_conduction_band_eV": 2.94, "hole_mass_mₑ": "over 50", "hole_masses_by_direction_mₑ": {"in the ab plane": 40, "along c": "over 50"}, "hole_density_of_states_mass_mₑ": 37, "effective_density_of_valence_states_at_300_K_per_cm3": 5.6e+21, "valence_top_at": "Γ", "distance_to_the_next_valence_band_eV": 0.0}, "structure": {"cell": {"a": 7.3, "c": 16.916}, "sites": [["K", "6c", 0, 0, 0.3798], ["Ag", "3a", 0, 0, 0], ["Ga", "9d", 0.5, 0, 0.5], ["F", "18h", 0.129, 0.871, 0.1553], ["F", "18h", 0.1504, 0.8496, 0.726]], "relaxed_in": "r²SCAN", "starting_structure": "a calculated one from the Alexandria database"}, "ground_state": {"method": "r²SCAN", "program": "dft", "energy_above_hull_meV_per_atom": 18, "magnetic_order": "none"}, "notes_on_the_results": {"notes": ["Holes, whose edge lies at Γ: 40.2 mₑ in the ab plane and 450 along c, with a harmonic mean of 58. Their density-of-states mass, with all bands and valleys, is 36.7 mₑ. Two bands meet at the edge, to within 5 meV."]}, "run_times": {"this_property": ["r²SCAN single point with band energies (18 atoms, 50 k-points, bands at 32 k-points): 8 s on 4 vCPUs (AMD EPYC).", "r²SCAN single point with band energies, 4 runs (18 atoms, 50 k-points): from 8 s (bands at 71 k-points) to 30 s (bands at 320 k-points) on 16 vCPUs (Intel Xeon), summing to 63 s.", "BoltzTraP2, band interpolation and Boltzmann transport (18 atoms, 3 bands, 143 irreducible k-points): 4 s on 4 vCPUs (AMD EPYC).", "Together these used 18 vCPU-minutes."]}}